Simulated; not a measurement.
{"formula": "LaMg2Au4Al", "space_group": "R-3m", "property": "plasma frequency and Fermi velocity", "method": {"name": "r²SCAN", "program": "The DFT code and BoltzTraP2 26.3.1", "known_error": "In our tests on 28 metals, its plasma frequencies missed the measured ones by 13% in the median and were mostly too high, most of all in the magnets Fe and FeSn, at 1.7 and 2.6 times the measured."}, "notes": ["BoltzTraP2 interpolated the bands from 396 irreducible k-points. The sums over the Fermi surface are at 300 K, without spin–orbit coupling. The plasma frequency is Drude's, unscreened. All electrons are taken to have one mean free path λ, which isn't calculated. Correlations that make electrons heavier are left out."], "values": {"plasma_frequency_eV": 4.98, "rms_fermi_velocity_1e5_m_per_s": 7.02, "resistivity_times_mean_free_path_1e-16_ohm_m2": 14.9, "lowest_plasma_frequency_eV": 4.08, "highest_plasma_frequency_eV": 5.37, "resistivity_times_mean_free_path_along_best_axis_1e-16_ohm_m2": 13.1, "resistivity_times_mean_free_path_along_worst_axis_1e-16_ohm_m2": 20.6}, "structure": {"cell": {"a": 4.513, "c": 27.474}, "sites": [["La", "3a", 0, 0, 0], ["Mg", "6c", 0, 0, 0.2371], ["Au", "6c", 0, 0, 0.1344], ["Au", "6c", 0, 0, 0.4006], ["Al", "3b", 0, 0, 0.5]], "relaxed_in": "r²SCAN", "starting_structure": "a calculated one from the Alexandria database"}, "ground_state": {"method": "r²SCAN", "program": "dft", "energy_above_hull_meV_per_atom": 90, "magnetic_order": "none"}, "notes_on_the_results": {"notes": ["The plasma frequency is 5.37 eV in the ab plane and 4.08 along c, with a root mean square of 4.98. On their own k-mesh, these sums have 0.39 states per eV and atom at the Fermi level.", "The resistivity times λ is 13.1 × 10⁻¹⁶ Ω m² in the ab plane and 20.6 along c, with a harmonic mean of 14.9."]}, "run_times": {"this_property": ["r²SCAN single point with band energies (8 atoms, 338 k-points, bands at 58 k-points): 15 s on 4 vCPUs (Intel Xeon).", "r²SCAN single point with band energies, 4 runs (8 atoms, 338 k-points): from 6 s (bands at 144 k-points) to 28 s (bands at 320 k-points) on 16 vCPUs (AMD EPYC), summing to 51 s.", "BoltzTraP2, band interpolation and Boltzmann transport, 3 runs (8 atoms, 7 bands): from 9 s (144 irreducible k-points) to 11 s (396 irreducible k-points) on 4 vCPUs (AMD EPYC), summing to 31 s.", "Together these used 17 vCPU-minutes."]}}